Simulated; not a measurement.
{"formula": "CaAg2", "space_group": "P6/mmm", "property": "relaxed structure and formation energy", "method": {"name": "r²SCAN", "program": "dft", "known_error": "On alloys and other crystals with few anions or none in our tests, it missed measured formation enthalpies by 0.05 eV per atom and volumes by 1.5% on average. Its competing phases and elements may have used any of our builds. Put on one zero, their energies agreed within 0.13 meV per atom in nine of ten, but about one magnetic run in fifty ended in another state."}, "notes": ["A learned potential took the relaxation's first steps, and DFT finished it. No distortion of lower symmetry was looked for, except any that an order of spins or orbitals brings, so the crystal may be unstable against one.", "The hull is built from a list of measured and predicted phases of these elements, in the same method. Most of those were relaxed by a learned potential and then loosely by DFT, which in a few left the potential's cell as it was.", "In our tests the cohesive energies of 22 transition metals missed by 0.4 eV per atom on average, and a compound carries its elements' errors in proportion.", "The states at the Fermi level are averaged over about 0.1 eV.", "The formation energy is relative to fcc Ca and fcc Ag."], "structure": {"cell": {"a": 4.723, "c": 3.62}, "sites": [["Ca", "1a", 0, 0, 0], ["Ag", "2d", "1/3", "2/3", 0.5]], "relaxed_in": "r²SCAN", "before_relaxation": {"source": "a calculated one from the Alexandria database", "space_group": "P6/mmm", "cell": {"a": 4.783, "c": 3.612}, "sites": [["Ca", "1a", 0, 0, 0], ["Ag", "2d", "1/3", "2/3", 0.5]]}}, "values": {"formation_energy_eV_per_atom": -0.249, "energy_above_hull_meV_per_atom": 31, "cohesive_energy_eV_per_atom": 2.86, "band_gap_eV": 0.0, "states_at_fermi_level_per_eV_per_atom": 0.35, "unenhanced_sommerfeld_coefficient_mJ_per_K2_per_mol_of_atoms": 0.82, "density_g_per_cm3": 6.07, "volume_Å3_per_atom": 23.32, "magnetic_order": "none", "dimensions_of_bonding": 3, "is_polar": false, "nearest_neighbours_Å": {"Ag–Ag": 2.73, "Ca–Ag": 3.27}, "neighbours": {"Ca": "12 Ag at 3.27 Å and 2 Ca at 3.62 Å", "Ag": "3 Ag at 2.73 Å and 6 Ca at 3.27 Å"}, "lowest_mixture_of_other_formulas": [{"formula": "Ca2Ag7", "space_group": "Cmcm", "share_of_atoms": 0.6, "formation_energy_eV_per_atom": -0.218, "structure_is_from": "the Materials Project"}, {"formula": "CaAg", "space_group": "Cmcm", "share_of_atoms": 0.4, "formation_energy_eV_per_atom": -0.306, "structure_is_from": "the Materials Project"}], "energy_above_that_mixture_meV_per_atom": 4}, "measured": ["Measured on CaAg2 (Imma): formation enthalpy -72 kJ/mol (by solution calorimetry).", "Measured on CaAg2 (KHg2 type, Imma): formation enthalpy -72.31 kJ/mol (solution calorimetry).", "Measured on CaAg2 (Imma): volume 23.05 Å³/atom (diffraction)."], "notes_on_the_results": {"notes": ["The crystal lies 31 meV per atom above another structure of this formula, one from the Materials Project in space group Imma. That structure has a formation energy of −0.280 eV per atom and 22.9 Å³ per atom, and is listed with 6 atoms in its primitive cell. On its own mesh of k-points, that structure's gap is zero in r²SCAN. The Materials Project or the COD lists a sample in that space group.", "The relaxed crystal is itself among the listed phases, one built by analogy with a form of BaAg₂.", "No lower state came from starting with parallel spins."]}, "run_times": {"relaxation_and_ground_state": ["The learned potential PET-MAD, first guess at the structure, which DFT may not use (3 atoms): 12 s on 4 vCPUs (AMD EPYC).", "r²SCAN single point, 4 runs (3 atoms): from 5 s (175 k-points, spin-polarised) to 7 s (640 k-points, spin-polarised, light settings) on 4 vCPUs (Intel Xeon), summing to 23 s.", "r²SCAN relaxation (3 atoms, 640 k-points, 4 steps): 9 s on 4 vCPUs (Intel Xeon).", "r²SCAN relaxation (3 atoms, 3,528 k-points, 5 steps): 4 s on 16 vCPUs (AMD EPYC).", "r²SCAN single point with band energies (3 atoms, 891 k-points, bands at 248 k-points): 12 s on 4 vCPUs (Intel Xeon).", "Together these used 4.8 vCPU-minutes."]}}